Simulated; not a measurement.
{"material": "amorphous SiO₂/largely crystalline HfO₂ with an oxide layer of 50% Nb and 50% Tm, at 10.9×10¹⁴ cations/cm²", "family": "thinner and thicker dipole layers between amorphous silica and largely crystalline hafnia", "design": {"dopant": "Nb", "codopant": "Tm", "share": 50, "cations": 12}, "added_cations_1e14_per_cm2": {"Nb": 5.44, "Tm": 5.44}, "method": "Learned potentials made this structure. NEP89 quenched the two films, and PET-MAD relaxed them, and then, with every mass set to 25 u, melted the middle of the stack at 5000 K, held it at 3200 K for 4.5 ps, cooled it to 1400 K in 9 ps and then to 100 K, and relaxed it. r²SCAN in our DFT code at 500 eV (PAW, Γ point, dipole correction) then relaxed it for up to 12 steps, towards 0.12 eV/Å. Atoms tagged 0 stayed where the potentials put them, and those tagged 2 moved as one body. The undoped stacks' and crystalline oxides' values were calculated beforehand in our DFT code, with the same PAW files. A threshold shift is the vacuum step of a blank, which is the same stack with a layer of HfO₂, less this stack's. The learned potential is poor for open 4f shells, so it melted Lu in place of Tm, and only the DFT relaxation tells the two apart. There Tm is trivalent, with its 4f electrons held in the core, so their levels are left out of the gap. The blank's layer has as many cations as this one. What HSE06 adds to the blank is taken from a blank with eight. No cell was tested for whether bonds still join the silica to the hafnia.", "check_against_measurements": "At this dose the method failed its check. With La, Al and Y, mean shifts from the blank were 0.37 V off, where predicting no shift gives 0.29, though the three came out in the measured order. From the stack with no layer, which wasn't the check's zero, they were 0.20 V off. The measured values were interpolated or scaled from other doses, and the other elements and quantities are unchecked at this one. No measured shift was compared for Nb. No measured shift was compared for Tm.", "limits": "There is no silicon channel, gate metal or fixed charge, and the layer was put at the interface by hand. The potentials have no explicit long-range electrostatics. PET-MAD's energies favour large dipoles more than r²SCAN's do, so it probably exaggerates differences between layers. The slab's free faces can set its gap. The melt's height is fixed by an assumed volume for each oxide, which the added thickness mostly repeats.", "note": "This is one small glass. Its step scatters from glass to glass by 0.6 to 1.2 V, depending on the layer, so only the mean of many is a prediction. A state's shares are as our DFT code divides it among the atoms, and another division would give other shares.", "caution": "Some of these results are doubtful; see the notes after them.", "zero_of_the_shifts": "The blank only adds HfO₂ to HfO₂, which should shift nothing, yet its vacuum step lies 0.41 ± 0.05 V from that of the stack with no layer, for an unknown cause. So the zero of these shifts is unsure by about that much, and those from the blank were mostly more negative than the measured ones. This layer's mean shift is negative from the blank and positive from the stack with no layer, so the calculation doesn't show which way it moves a threshold.", "threshold_shift_of_all_cells_V": {"mean": -0.107, "standard_error": 0.078, "cells": 128, "mean_from_the_stack_with_no_layer": 0.303}, "r2SCAN": {"vacuum_step_hafnia_less_silica_eV": -2.861, "slab_gap_eV": 3.077, "highest_filled_state_shares": {"O": 0.95, "Si": 0.03, "Hf": 0.01, "Nb": 0.0, "Tm": 0.01}, "lowest_empty_state_shares": {"O": 0.33, "Si": 0.0, "Hf": 0.09, "Nb": 0.55, "Tm": 0.03}, "threshold_shift_V": 1.188, "largest_force_left_eV_per_angstrom": 0.111, "dopants": {"Nb": {"effective_coordination_number": 4.45, "oxygen_bond_angstrom": 1.899, "share_of_its_oxygens_on_Si": 0.18, "share_of_its_oxygens_on_Hf": 0.43}, "Tm": {"effective_coordination_number": 5.38, "oxygen_bond_angstrom": 2.208, "share_of_its_oxygens_on_Si": 0.31, "share_of_its_oxygens_on_Hf": 0.41}}, "Si_O_Si_bridges": 41, "oxygens_on_one_Si": 14, "O_O_bonds": 0}, "structure_from_the_learned_potentials": {"cell_angstrom": [10.5, 10.5, 31.0], "elements": "O O O O O Si Si O Si Si Si Si O O O O O O Si O O O Si O Si Si O Si Si O O O O O O Si O O O O Si O O O O Si Si Si O O O Si Si Si O O O O O O O Si O O O Si O O Si Si O O Hf O O O Hf Hf O O O O Hf O O Hf O O Hf O Hf O O O Hf O O O O O Hf Hf O O O O O O O Hf O O O O O O O Hf Hf Hf Hf O O O O O Hf O O Hf Hf O O Hf Hf O O Hf Hf O Hf Hf O O O O Nb Nb O O Nb O O O O O Tm O Tm Tm O O O Nb O O O Nb Tm O O O O O O Nb Tm Tm O O", "tags": "000111011101001011000011101100111010001100010100101011000010011110001111122112112121112111222211122221122222211211121122211122222212112112111221111111111111111111111111111111111111", "positions_angstrom": [[0.65, 7.372, 8.681], [7.923, 1.244, 8.91], [8.606, 9.774, 5.896], [2.408, 0.28, 16.211], [2.115, 6.796, 13.869], [8.29, 6.467, 9.845], [7.054, 9.508, 6.339], [7.364, 5.89, 10.985], [7.981, 2.84, 9.302], [5.368, 3.473, 11.204], [3.577, 5.791, 7.272], [3.088, 5.89, 12.919], [9.646, 9.429, 8.204], [1.666, 3.479, 5.345], [9.004, 7.898, 10.189], [0.365, 2.667, 7.443], [10.181, 4.92, 12.044], [2.587, 5.948, 11.352], [6.63, 6.561, 7.075], [2.725, 1.775, 6.966], [2.504, 6.864, 6.672], [7.392, 6.573, 8.519], [3.727, 0.398, 15.241], [1.284, 4.019, 10.167], [6.194, 9.88, 11.407], [6.426, 0.661, 8.647], [5.74, 0.188, 10.038], [9.445, 4.916, 13.474], [10.016, 9.482, 6.636], [9.395, 3.806, 5.572], [2.69, 0.55, 11.192], [9.557, 5.475, 9.573], [4.908, 10.11, 12.363], [0.58, 0.2, 6.453], [7.528, 0.231, 11.916], [1.262, 1.297, 7.456], [8.175, 3.65, 7.885], [7.003, 2.709, 5.645], [6.565, 3.128, 10.123], [4.063, 3.965, 10.372], [0.353, 3.848, 6.296], [1.536, 0.612, 8.884], [5.041, 6.431, 7.363], [3.217, 0.897, 13.768], [3.737, 4.37, 6.526], [1.114, 6.625, 15.091], [5.783, 1.675, 5.955], [3.136, 2.977, 5.961], [4.721, 2.172, 12.038], [4.432, 2.27, 5.228], [4.549, 9.512, 15.372], [7.929, 3.869, 6.298], [2.71, 4.846, 10.178], [1.277, 0.254, 10.47], [6.676, 9.743, 7.912], [6.801, 7.912, 6.17], [5.627, 1.62, 7.589], [6.175, 0.134, 5.513], [4.506, 6.643, 12.988], [0.434, 5.36, 6.913], [0.163, 8.031, 6.219], [10.264, 8.497, 9.39], [0.785, 9.212, 10.416], [7.929, 4.068, 16.113], [9.284, 3.399, 13.911], [0.928, 6.899, 7.126], [2.892, 5.455, 8.703], [7.207, 5.324, 6.188], [3.852, 0.81, 12.268], [10.23, 4.36, 10.522], [9.252, 3.071, 10.282], [5.806, 4.403, 12.45], [3.154, 2.233, 20.256], [1.456, 0.136, 23.759], [10.2, 8.241, 25.77], [6.614, 6.692, 22.147], [8.57, 5.159, 21.628], [3.203, 1.552, 24.243], [2.304, 8.702, 21.052], [10.182, 1.308, 22.123], [6.705, 0.183, 25.714], [4.552, 3.616, 20.834], [10.201, 6.801, 24.246], [6.498, 8.325, 11.482], [10.295, 4.053, 21.86], [10.27, 2.568, 20.425], [4.952, 7.916, 23.956], [10.1, 9.263, 21.52], [1.265, 10.264, 21.686], [6.263, 3.526, 18.55], [4.953, 9.389, 25.344], [8.464, 5.387, 23.76], [3.203, 0.183, 25.716], [8.45, 7.913, 23.958], [6.569, 7.837, 20.447], [3.304, 1.009, 21.979], [3.131, 2.172, 18.26], [6.699, 8.242, 25.772], [4.952, 2.667, 23.952], [6.704, 5.432, 25.715], [4.953, 4.138, 25.343], [1.261, 5.496, 21.476], [5.17, 1.272, 19.936], [10.206, 5.432, 25.72], [3.203, 5.434, 25.717], [3.204, 8.243, 25.77], [8.464, 0.136, 23.76], [1.455, 5.386, 23.76], [10.205, 0.181, 25.717], [6.587, 5.032, 17.159], [8.663, 0.996, 19.907], [8.453, 2.664, 23.958], [8.488, 3.55, 20.267], [6.878, 9.349, 21.785], [0.105, 0.382, 17.272], [1.452, 7.914, 23.959], [10.39, 5.672, 19.46], [6.41, 6.619, 12.587], [3.201, 6.803, 24.245], [6.7, 6.803, 24.246], [1.453, 9.388, 25.345], [8.132, 5.884, 13.57], [6.738, 1.395, 22.043], [9.186, 0.858, 14.339], [4.958, 0.14, 23.759], [10.205, 2.992, 25.767], [8.453, 9.387, 25.345], [6.701, 2.993, 25.769], [1.456, 2.664, 23.956], [1.455, 4.138, 25.345], [8.577, 10.446, 21.614], [3.205, 2.992, 25.769], [3.161, 6.246, 22.109], [4.986, 5.365, 21.693], [6.702, 1.554, 24.244], [10.152, 6.553, 22.088], [7.836, 6.214, 19.991], [8.456, 4.138, 25.344], [5.186, 0.065, 21.618], [1.386, 1.036, 20.147], [6.603, 2.835, 20.456], [10.204, 1.551, 24.243], [4.954, 5.388, 23.758], [5.201, 4.505, 16.004], [10.323, 5.747, 14.604], [4.993, 6.53, 20.004], [3.314, 7.734, 19.81], [6.135, 8.625, 16.191], [8.021, 8.647, 19.338], [0.318, 2.886, 18.476], [8.132, 2.429, 15.172], [1.784, 3.686, 20.476], [7.691, 1.495, 16.847], [9.364, 8.889, 13.089], [8.058, 8.964, 16.276], [0.428, 8.098, 15.344], [4.725, 3.428, 14.256], [2.312, 6.127, 19.646], [8.828, 7.625, 14.775], [8.564, 10.313, 17.899], [4.534, 1.691, 15.779], [10.359, 8.424, 18.362], [3.006, 8.502, 18.229], [1.44, 1.795, 17.279], [6.727, 4.208, 21.906], [3.078, 4.393, 13.476], [0.104, 0.854, 11.463], [9.247, 0.119, 12.66], [5.586, 1.581, 17.586], [8.578, 6.366, 17.2], [1.611, 6.206, 16.567], [5.929, 7.078, 17.19], [1.446, 3.191, 16.211], [6.643, 2.295, 14.255], [6.658, 7.807, 14.471], [9.207, 7.023, 18.757], [1.379, 4.827, 18.105], [1.317, 9.03, 16.983], [6.103, 10.011, 17.579], [4.834, 9.006, 20.395]]}, "structure_after_r2SCAN": {"cell_angstrom": [10.5, 10.5, 31.0], "elements": "O O O O O Si Si O Si Si Si Si O O O O O O Si O O O Si O Si Si O Si Si O O O O O O Si O O O O Si O O O O Si Si Si O O O Si Si Si O O O O O O O Si O O O Si O O Si Si O O Hf O O O Hf Hf O O O O Hf O O Hf O O Hf O Hf O O O Hf O O O O O Hf Hf O O O O O O O Hf O O O O O O O Hf Hf Hf Hf O O O O O Hf O O Hf Hf O O Hf Hf O O Hf Hf O Hf Hf O O O O Nb Nb O O Nb O O O O O Tm O Tm Tm O O O Nb O O O Nb Tm O O O O O O Nb Tm Tm O O", "tags": "000111011101001011000011101100111010001100010100101011000010011110001111122112112121112111222211122221122222211211121122211122222212112112111221111111111111111111111111111111111111", "positions_angstrom": [[0.65, 7.372, 8.681], [7.923, 1.244, 8.91], [8.606, 9.774, 5.896], [2.526, 0.492, 16.197], [2.226, 7.128, 13.692], [8.331, 6.461, 9.807], [7.054, 9.508, 6.339], [7.422, 5.898, 10.97], [7.986, 2.84, 9.296], [5.366, 3.501, 11.168], [3.577, 5.791, 7.272], [3.158, 6.085, 12.836], [9.646, 9.429, 8.204], [1.666, 3.479, 5.345], [9.043, 7.877, 10.187], [0.365, 2.667, 7.443], [10.203, 5.021, 11.957], [2.609, 5.975, 11.3], [6.63, 6.561, 7.075], [2.725, 1.775, 6.966], [2.504, 6.864, 6.672], [7.392, 6.573, 8.519], [3.781, 0.485, 15.141], [1.292, 4.005, 10.156], [6.29, 9.959, 11.406], [6.426, 0.661, 8.647], [5.746, 0.211, 10.046], [9.574, 5.076, 13.425], [10.016, 9.482, 6.636], [9.395, 3.806, 5.572], [2.811, 0.486, 11.108], [9.569, 5.451, 9.489], [5.047, 10.203, 12.418], [0.58, 0.2, 6.453], [7.614, 0.348, 11.852], [1.262, 1.297, 7.456], [8.175, 3.65, 7.885], [7.003, 2.709, 5.645], [6.567, 3.133, 10.116], [4.043, 3.932, 10.344], [0.353, 3.848, 6.296], [1.536, 0.612, 8.884], [5.041, 6.431, 7.363], [3.155, 0.82, 13.682], [3.737, 4.37, 6.526], [1.236, 6.917, 14.912], [5.783, 1.675, 5.955], [3.136, 2.977, 5.961], [4.712, 2.235, 12.077], [4.432, 2.27, 5.228], [4.556, 9.585, 15.356], [7.929, 3.869, 6.298], [2.708, 4.837, 10.162], [1.347, 0.25, 10.463], [6.676, 9.743, 7.912], [6.801, 7.912, 6.17], [5.627, 1.62, 7.589], [6.175, 0.134, 5.513], [4.585, 6.81, 12.813], [0.434, 5.36, 6.913], [0.163, 8.031, 6.219], [10.282, 8.509, 9.388], [0.785, 9.232, 10.429], [8.136, 4.267, 16.16], [9.546, 3.588, 13.977], [0.928, 6.899, 7.126], [2.892, 5.455, 8.703], [7.207, 5.324, 6.188], [3.905, 0.814, 12.233], [10.238, 4.369, 10.471], [9.252, 3.075, 10.291], [5.779, 4.496, 12.371], [3.211, 2.436, 20.072], [1.496, 0.319, 23.541], [10.24, 8.424, 25.551], [6.679, 6.887, 21.914], [8.604, 5.384, 21.399], [3.243, 1.735, 24.025], [2.312, 8.872, 20.852], [10.23, 1.505, 21.91], [6.745, 0.365, 25.496], [4.609, 3.78, 20.673], [10.241, 6.984, 24.028], [6.622, 8.411, 11.487], [10.314, 4.268, 21.682], [10.311, 2.798, 20.245], [4.992, 8.098, 23.738], [10.148, 9.47, 21.316], [1.315, 10.466, 21.447], [6.303, 3.696, 18.424], [4.993, 9.572, 25.126], [8.504, 5.57, 23.542], [3.242, 0.366, 25.497], [8.489, 8.096, 23.74], [6.614, 8.029, 20.194], [3.328, 1.176, 21.777], [3.194, 2.468, 18.086], [6.739, 8.424, 25.554], [4.992, 2.85, 23.734], [6.744, 5.614, 25.497], [4.993, 4.321, 25.125], [1.298, 5.689, 21.259], [5.212, 1.441, 19.75], [10.245, 5.615, 25.501], [3.243, 5.616, 25.499], [3.243, 8.426, 25.552], [8.504, 0.318, 23.542], [1.495, 5.568, 23.542], [10.245, 0.364, 25.499], [6.724, 5.209, 17.101], [8.636, 1.249, 19.742], [8.493, 2.847, 23.739], [8.549, 3.786, 20.055], [6.919, 9.535, 21.551], [0.145, 0.618, 17.091], [1.492, 8.097, 23.741], [10.484, 5.892, 19.316], [6.498, 6.689, 12.527], [3.241, 6.986, 24.026], [6.74, 6.985, 24.028], [1.493, 9.571, 25.127], [8.211, 5.966, 13.562], [6.773, 1.569, 21.868], [9.217, 1.02, 14.282], [4.997, 0.322, 23.541], [10.244, 3.174, 25.549], [8.493, 9.57, 25.127], [6.741, 3.176, 25.55], [1.495, 2.847, 23.737], [1.495, 4.32, 25.126], [8.612, 10.625, 21.403], [3.245, 3.175, 25.551], [3.215, 6.457, 21.891], [5.042, 5.538, 21.475], [6.742, 1.737, 24.026], [10.185, 6.763, 21.884], [7.886, 6.41, 19.729], [8.496, 4.32, 25.126], [5.223, 0.239, 21.406], [1.433, 1.222, 19.89], [6.696, 2.996, 20.281], [10.244, 1.734, 24.025], [4.994, 5.571, 23.54], [5.372, 4.671, 15.924], [10.473, 5.999, 14.455], [5.045, 6.692, 19.807], [3.365, 7.88, 19.653], [6.192, 8.77, 16.14], [8.133, 8.868, 19.19], [0.376, 3.156, 18.321], [8.283, 2.651, 15.116], [1.831, 3.846, 20.396], [7.709, 1.708, 16.747], [9.409, 9.014, 13.039], [8.094, 9.192, 16.148], [0.5, 8.356, 15.202], [4.793, 3.604, 14.176], [2.408, 6.247, 19.432], [8.89, 7.748, 14.751], [8.608, 10.542, 17.741], [4.662, 1.779, 15.537], [10.498, 8.674, 18.286], [3.114, 8.648, 18.07], [1.476, 2.011, 17.144], [6.79, 4.4, 21.698], [3.12, 4.666, 13.568], [0.243, 0.928, 11.478], [9.323, 0.239, 12.621], [5.62, 1.77, 17.422], [8.808, 6.668, 16.985], [1.762, 6.514, 16.39], [6.098, 7.272, 17.246], [1.506, 3.396, 16.058], [6.825, 2.659, 14.157], [6.685, 7.868, 14.484], [9.33, 7.275, 18.6], [1.454, 5.051, 17.854], [1.414, 9.232, 16.851], [6.171, 10.204, 17.501], [4.858, 9.158, 20.239]]}, "notes_on_the_results": {"known_limit": "Where our DFT code holds a lanthanide's 4f shell in the core, it uses pslibrary's PAW files with an added f projector. That projector was set by agreement with VASP, so a repeat in VASP isn't wholly independent. "}, "run_times": ["melt and quench of 2 cells with the learned potential PET-MAD, 64 runs (180 atoms): 2,581 to 5,042 s each on 4 vCPUs (AMD EPYC, Intel Xeon).", "r²SCAN relaxation in our DFT code, 128 runs (180 atoms): 157 to 736 s each on 16 vCPUs (AMD EPYC, Intel Xeon).", "HSE06 single point in our DFT code, 4 runs (180 atoms): 952 to 1,019 s each on 16 vCPUs (AMD EPYC)."]}